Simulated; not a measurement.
{"formula": "SbP2O7", "space_group": "P2_1/c", "property": "relaxed structure and formation energy", "method": {"name": "r²SCAN", "program": "dft", "known_error": "On oxides and halides in our tests, it missed measured formation enthalpies by 0.07 eV per atom and volumes by 1% on average. Its competing phases and elements may have used any of our builds. Put on one zero, their energies agreed within 0.13 meV per atom in nine of ten, but about one magnetic run in fifty ended in another state."}, "notes": ["A learned potential took the relaxation's first steps, and DFT finished it. No distortion of lower symmetry was looked for, except any that an order of spins or orbitals brings, so the crystal may be unstable against one.", "The values with spin–orbit coupling rest on a further run, with no atom moved and the spins started along c. All the others leave it out.", "The hull is built from a list of measured and predicted phases of these elements, in the same method. Most of those were relaxed by a learned potential and then loosely by DFT, which in a few left the potential's cell as it was.", "A label such as P1 counts that element's sites, in the structure's order.", "A crystal with this formula and space group has been made, but this one began from another, predicted structure, and needn't have the same arrangement of atoms.", "The formation energy is relative to rhombohedral Sb, black P (measured enthalpies usually start from red P or else from white P, which lies higher) and O₂ molecules.", "The relaxed crystal is itself among the listed phases, one from the Materials Project.", "r²SCAN can choose the wrong magnetic order, or give one to a crystal that really has none."], "caution": "Some of these results are doubtful; see the notes after them.", "values": {"formation_energy_eV_per_atom": -1.983, "energy_above_hull_meV_per_atom": 73, "cohesive_energy_eV_per_atom": 4.9, "band_gap_eV": 0.28, "gap_is_direct": false, "least_direct_gap_eV": 0.42, "density_g_per_cm3": 3.48, "volume_Å3_per_atom": 14.1, "magnetic_order": "antiferromagnetic", "kind_of_order_is_decided_in_this_method": true, "net_moment_μB_per_formula_unit": 0.0, "formation_energy_with_spin_orbit_eV_per_atom": -1.978, "band_gap_with_spin_orbit_eV": 0.28, "dimensions_of_bonding": 3, "is_polar": false, "nearest_neighbours_Å": {"P–O": 1.52, "Sb–O": 2.05}, "neighbours": {"Sb": "6 O at 2.05 to 2.20 Å [SbO₆ octahedron, angles 85 to 101°]", "P1 and P2": "4 O at 1.52 to 1.60 Å", "O1, O2, O3, O4, O5 and O7": "1 P at 1.52 to 1.53 Å and 1 Sb at 2.05 to 2.20 Å (P–O–Sb 130 to 152°)", "O6": "2 P at 1.60 Å (136° apart)"}, "lowest_mixture_of_other_formulas": [{"formula": "SbO(PO4)", "space_group": "C2/c", "share_of_atoms": 0.35, "formation_energy_eV_per_atom": -1.939, "structure_is_from": "the Materials Project"}, {"formula": "SbP5O14", "space_group": "Pnma", "share_of_atoms": 0.333, "formation_energy_eV_per_atom": -2.108, "structure_is_by_analogy": true}, {"formula": "Sb2P4O13", "space_group": "C2/c", "share_of_atoms": 0.317, "formation_energy_eV_per_atom": -2.09, "structure_is_by_analogy": true}], "energy_above_that_mixture_meV_per_atom": 60}, "structure": {"cell": {"a": 7.23, "b": 8.466, "c": 9.836, "beta": 110.45}, "sites": [["Sb", "4e", 0.2303, 0.0042, 0.2474], ["P", "4e", 0.1798, 0.7029, 0.4436], ["P", "4e", 0.4095, 0.238, 0.5425], ["O", "4e", 0.0574, 0.58, 0.3368], ["O", "4e", 0.1333, 0.6271, 0.8909], ["O", "4e", 0.1716, 0.6888, 0.5956], ["O", "4e", 0.2848, 0.1455, 0.09], ["O", "4e", 0.2983, 0.199, 0.3829], ["O", "4e", 0.3987, 0.663, 0.4507], ["O", "4e", 0.4735, 0.0929, 0.6379]], "relaxed_in": "r²SCAN", "before_relaxation": {"source": "a calculated one from the Materials Project", "space_group": "P2_1/c", "cell": {"a": 7.399, "b": 8.488, "c": 9.91, "beta": 110.37}, "sites": [["Sb", "4e", 0.2359, 0.0053, 0.2458], ["P", "4e", 0.1733, 0.7136, 0.4475], ["P", "4e", 0.4218, 0.2408, 0.5419], ["O", "4e", 0.0441, 0.5933, 0.3424], ["O", "4e", 0.1353, 0.6137, 0.8967], ["O", "4e", 0.1713, 0.6998, 0.6017], ["O", "4e", 0.2991, 0.1377, 0.0851], ["O", "4e", 0.3153, 0.2007, 0.3817], ["O", "4e", 0.3849, 0.6658, 0.4491], ["O", "4e", 0.4771, 0.0955, 0.6401]]}}, "notes_on_the_results": {"notes": ["Through its 6 O, Sb shares corners with 6 P. Through its 4 O, each P shares corners with 3 Sb and 1 P (P–O–P 136°).", "The crystal lies 73 meV per atom above another structure of this formula, one from the Materials Project in space group Pna2_1. That structure has a formation energy of −2.056 eV per atom and 13.2 Å³ per atom, and is listed with 80 atoms in its primitive cell. On its own mesh of k-points, that structure's gap is 3.1 eV in r²SCAN. The Materials Project or the COD lists a sample in that space group.", "The band gap is indirect, from the zone-boundary point k = (0.5, 0.5, −0.5) to the zone-boundary point k = (0, 0.5, 0). The least direct gap lies at a point near k = (0.21, 0.21, −0.5). Here k is in the reciprocal axes of the conventional cell.", "In r²SCAN, a gap as narrow as this crystal's is often half the real one, or less.", "By the formula's charges, its Sb has a partly filled s shell, so in the real crystal those ions may split into two valences, and have no moments. In our tests the lowest forms of BaBiO₃, SrBiO₃ and BiO₂ had two Bi sites and no moments."]}, "run_times": {"relaxation_and_ground_state": ["The learned potential PET-MAD, first guess at the structure, which DFT may not use (40 atoms): 16 s on 4 vCPUs (AMD EPYC).", "r²SCAN single point, 11 runs: from 12 s (40 atoms, 36 k-points, light settings) to 68 s (40 atoms, 72 k-points, spin-polarised) on 16 vCPUs (Intel Xeon), summing to 5.5 min.", "r²SCAN relaxation, 3 runs (40 atoms, spin-polarised, 8 steps): from 2.2 min (36 k-points) to 2.9 min (72 k-points) on 16 vCPUs (Intel Xeon), summing to 7.5 min.", "r²SCAN single point with band energies, 3 runs (40 atoms, spin-polarised): from 55 s (24 k-points, bands at 17 k-points) to 2.6 min (72 k-points, bands at 102 k-points) on 16 vCPUs (Intel Xeon), summing to 5.0 min.", "r²SCAN+SOC single point with band energies (40 atoms, 24 k-points, bands at 17 k-points): 44 s on 16 vCPUs (AMD EPYC).", "Together these used 5.0 vCPU-hours."]}}